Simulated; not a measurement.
{"material": "SnS₂ on H-MoTe₂, antiparallel", "series": ["One layer on H-MoTe₂, antiparallel, on a common lattice: the upper layer changes", "SnS₂ on one layer, antiparallel, on a common lattice: the lower layer changes"], "method": "Plane-wave PAW DFT in VASP, with static nuclei and a dipole correction, for a free-standing stack. It's relaxed in r²SCAN+rVV10 at 380 eV and 12×12 k-points, and again in each of rev-vdW-DF2, optB86b-vdW and LDA, on that method's own lattice. The layers are strained to one lattice, at which their tensions cancel, so there is no moiré. HSE06-D3(BJ) gives single points on the r²SCAN+rVV10 structures, at 350 eV and 9×9 k-points. Levels are generalised Kohn–Sham ones, on the mesh and the lines of symmetry, or for HSE06 on its mesh and at the main method's edges and valleys. Spin–orbit coupling is left out unless it's named, and starts with spin were tried in r²SCAN+rVV10. Each layer's type of structure is assumed, and it may never have been made in that form. The whole upper layer is shifted along the cell's long diagonal, and at each shift only its mean place in the plane is held. Each stacking keeps its symmetry, which in the hollows is threefold. Barriers and stresses are read from a Fourier series through those energies and slopes. Real bilayers switch by moving their walls, so the barrier gives no coercive field. Where a gap is closed, or so small that the smearing lets charge cross it, those k-points are too few. So unless a doubt says otherwise, the levels there, and any step and moved electrons, are from single points with 30×30 k-points and a smearing of 0.01 eV. Two hollows whose steps are subtracted share those settings. A stacking's energy is also from those points if both it and the first hollow have one. The structures, modes, binding energies, sliding curves and barriers keep the usual settings. The FFT grids are set by hand, so that compared runs share them, and VASP warns wherever one is under its accurate size.", "definitions": "In the eclipsed stacking the facing anions lie over each other, and the hollow ones are a third and two thirds of the cell's long diagonal from it. A stacking's letters are its planes' sites from the bottom, with capitals for the anions and a space between layers. Two layers are parallel if the sites run the same way from the first plane of each to its second. The binding energy is against the layers alone on the same lattice, per area of one interface, and a spacing is between the facing planes of atoms. The potential's step is the electrostatic potential in the vacuum above less that below, and so is positive where the dipole points up. An electron's vacuum level is that much higher below than above. The polarisation is the dipole per area, which is ε₀ times the step. The moved electrons are those that cross the middle of a gap as the layers are put together.", "known_errors": ["Against measurements, r²SCAN+rVV10's mean absolute error, as a share of their mean, is 16% for the steps of BN's and four dichalcogenides' parallel stacks of 2 to 6 layers (chiefly Wang et al., arXiv:2108.07659, and Cao et al., arXiv:2407.20303; 14 values, mostly too low; 18% in changes between like cases, with 13 of 16 the right way; mark met); 2.8% for a BN bilayer's steps up to 1.7 GPa (arXiv:2609.30491; 5 values, mostly too high; 13% in changes between like cases, with 10 of 10 the right way; mark met); 6% for the splittings at K between the layers of WSe₂ (2 values; 36% in changes between like cases, with 1 of 1 the right way; mark met); 7% for bilayers' shear modes (10 values, mostly too low; 29% in changes between like cases, with 4 of 4 the right way; mark met); 6% for their breathing modes (7 values, mostly too low; 48% in changes between like cases, with 5 of 5 the right way; mark met); 51% for a shear wall's width in WS₂ (Weston et al., arXiv:1911.12664, who don't define it; 1 value, too high; mark missed); 0.3% for hexagonal layers' lattice constants, against their bulk crystals' (11 values, mostly too high; 2.2% in changes between like cases, with 53 of 53 the right way; mark met); 1.6% for the distances between layers' middles, against their bulk crystals' (13 values, mostly too high; 3.4% in changes between like cases, with 67 of 67 the right way; mark met). The marks are our own, and were set beforehand.", "Barriers and binding energies weren't checked against measurements. In an early sample of these bilayers, the bridge's energy differs from the RPA's by 6% (40 cases, and 30% at worst) in r²SCAN+rVV10, and by 77% (40 cases, mostly above, and 124% at worst) in HSE06-D3(BJ). Neither the RPA nor HSE06-D3(BJ) has its own spacings, on which that energy depends steeply.", "The LDA has no long-range dispersion. Its binding energies in an early sample of bilayers differ from r²SCAN+rVV10's by 34% (144 cases, mostly below, and 50% at worst).", "In an early sample, Quantum ESPRESSO differs from VASP by 7% (47 cases, mostly below, and at worst −9.9 against +1.9 mV) in the step, and 11% (56 cases, mostly below, and 18% at worst) in the bridge's energy. Each such percentage is the sum of the differences' sizes over the sum of the values'. A later case can differ by more than the sample's worst.", "A Janus layer's own step differs between the codes through Quantum ESPRESSO's potentials, which were made for PBE. In one MoSSe layer its step is 11% under VASP's with PseudoDojo's and 5% over with SG15's, while harder potentials move VASP's by under 2%.", "Band edges and gaps weren't checked against measurements. These methods' gaps, HSE06's included, are usually under a free layer's quasiparticle gap."], "doubts": ["Some of these results are doubtful; see the notes after them."], "layers_from_the_bottom": [{"layer": "H-MoTe₂", "structure": "trigonal prismatic (H)", "r²SCAN+rVV10": {"own_lattice_constant_A": 3.536, "strain_percent": 1.6, "size_of_its_own_step_V": 0.0}}, {"layer": "SnS₂", "structure": "octahedral (T)", "r²SCAN+rVV10": {"own_lattice_constant_A": 3.655, "strain_percent": -1.71, "size_of_its_own_step_V": 0.0}}], "symmetry": "The two hollow stackings aren't related by symmetry, so they can differ in energy, and their dipoles needn't be opposite.", "lattice_constant_A": {"r²SCAN+rVV10": 3.593, "rev-vdW-DF2": 3.592, "optB86b-vdW": 3.587, "LDA": 3.534}, "binding_energy_in_the_lower_hollow_meV_per_A2": {"r²SCAN+rVV10": 18.88, "LDA": 14.0}, "stackings": {"first hollow": {"sites": "AbA BaC", "spacing_A": {"r²SCAN+rVV10": 3.272, "rev-vdW-DF2": 3.122, "optB86b-vdW": 3.133, "LDA": 2.974}, "potential's_step_mV": {"r²SCAN+rVV10": -118.4, "rev-vdW-DF2": -237.4, "optB86b-vdW": -225.6, "LDA": -223.4, "HSE06-D3(BJ)": -71.6}, "upward_force_left_on_the_upper_layer_eV_per_A_per_cell": {"HSE06-D3(BJ)": -0.137}, "electrons_moved_up_1e12_per_cm2": {"r²SCAN+rVV10": [4.97]}, "shear_mode_of_rigid_layers_per_cm": {"r²SCAN+rVV10": 18.0, "rev-vdW-DF2": 19.8, "optB86b-vdW": 19.6, "LDA": 23.0}, "breathing_mode_of_rigid_layers_per_cm": {"r²SCAN+rVV10": 29.1, "rev-vdW-DF2": 30.8, "optB86b-vdW": 30.4, "LDA": 33.6}, "gap_eV": {"r²SCAN+rVV10": 0.196, "rev-vdW-DF2 with spin–orbit coupling": -0.006, "LDA": 0.183, "HSE06": 0.499}, "valence_and_conduction_edges_against_the_vacuum_above_eV": {"r²SCAN+rVV10": [-5.272, -5.076], "rev-vdW-DF2 with spin–orbit coupling": [-5.331, -5.337], "LDA": [-5.458, -5.275], "HSE06": [-5.354, -4.855]}, "their_places": {"r²SCAN+rVV10": ["K, with 100% and 0% on the layers from the bottom", "M, with 6% and 94% on the layers from the bottom"], "rev-vdW-DF2 with spin–orbit coupling": ["K, with 100% and 0% on the layers from the bottom", "M, with 10% and 90% on the layers from the bottom"], "HSE06": ["K, with 100% and 0% on the layers from the bottom", "M, with 4% and 96% on the layers from the bottom"]}}, "second hollow": {"sites": "AbA CbA", "energy_over_the_first_hollow_meV_per_cell": {"r²SCAN+rVV10": 10.42, "optB86b-vdW": 6.96, "LDA": 13.3, "HSE06-D3(BJ)": 14.04}, "spacing_A": {"r²SCAN+rVV10": 3.311, "rev-vdW-DF2": 3.131, "optB86b-vdW": 3.146, "LDA": 2.993}, "potential's_step_mV": {"r²SCAN+rVV10": -102.9, "rev-vdW-DF2": -254.5, "optB86b-vdW": -241.4, "LDA": -230.9, "HSE06-D3(BJ)": -44.0}, "upward_force_left_on_the_upper_layer_eV_per_A_per_cell": {"HSE06-D3(BJ)": -0.131}, "electrons_moved_up_1e12_per_cm2": {"r²SCAN+rVV10": [4.28]}, "shear_mode_of_rigid_layers_per_cm": {"r²SCAN+rVV10": 15.8, "rev-vdW-DF2": 18.6, "optB86b-vdW": 18.3, "LDA": 20.8}, "breathing_mode_of_rigid_layers_per_cm": {"r²SCAN+rVV10": 27.1, "rev-vdW-DF2": 28.6, "optB86b-vdW": 28.3, "LDA": 29.6}, "gap_eV": {"r²SCAN+rVV10": 0.219, "LDA": 0.278, "HSE06": 0.501}, "valence_and_conduction_edges_against_the_vacuum_above_eV": {"r²SCAN+rVV10": [-5.249, -5.03], "LDA": [-5.446, -5.169], "HSE06": [-5.319, -4.817]}, "their_places": {"r²SCAN+rVV10": ["K, with 100% and 0% on the layers from the bottom", "M, with 8% and 92% on the layers from the bottom"], "rev-vdW-DF2 with spin–orbit coupling": ["K, with 99% and 1% on the layers from the bottom", "M, with 14% and 86% on the layers from the bottom"], "HSE06": ["K, with 100% and 0% on the layers from the bottom", "M, with 6% and 94% on the layers from the bottom"]}}, "bridge": {"sites": "midway between the hollows", "energy_over_the_first_hollow_meV_per_cell": {"r²SCAN+rVV10": 22.89, "LDA": 33.49, "HSE06-D3(BJ)": 38.68}, "spacing_A": {"r²SCAN+rVV10": 3.423, "LDA": 3.168}, "potential's_step_mV": {"r²SCAN+rVV10": -80.5, "LDA": -182.3, "HSE06-D3(BJ)": -36.3}, "upward_force_left_on_the_upper_layer_eV_per_A_per_cell": {"HSE06-D3(BJ)": -0.123}}, "eclipsed": {"sites": "AbA AcB", "energy_over_the_first_hollow_meV_per_cell": {"r²SCAN+rVV10": 84.34, "optB86b-vdW": 92.73, "LDA": 97.7, "HSE06-D3(BJ)": 148.63}, "spacing_A": {"r²SCAN+rVV10": 3.993, "rev-vdW-DF2": 3.876, "optB86b-vdW": 3.876, "LDA": 3.864}, "potential's_step_mV": {"r²SCAN+rVV10": 11.1, "LDA": -83.9, "HSE06-D3(BJ)": 21.8}, "upward_force_left_on_the_upper_layer_eV_per_A_per_cell": {"HSE06-D3(BJ)": -0.096}}}, "sliding_between_the_hollows": {"change_in_the_step_from_the_first_to_the_second_mV": {"r²SCAN+rVV10": 15.5, "rev-vdW-DF2": -17.1, "optB86b-vdW": -15.9, "LDA": -7.5, "HSE06-D3(BJ)": 27.5}, "half_the_change_in_polarisation_pC_per_m": {"r²SCAN+rVV10": 0.069, "rev-vdW-DF2": 0.076, "optB86b-vdW": 0.07, "LDA": 0.033, "HSE06-D3(BJ)": 0.122}, "methods_agree_on_that_change's_sign": "no", "methods_agree_on_the_lower_hollow": "yes", "barrier_from_the_lower_hollow_meV_per_cell": {"r²SCAN+rVV10": 23.2, "LDA": 33.8}, "barrier_from_the_lower_hollow_meV_per_A2": {"r²SCAN+rVV10": 2.076, "LDA": 3.124}, "barrier_from_the_higher_hollow_meV_per_cell": {"r²SCAN+rVV10": 12.78, "LDA": 20.5}, "largest_shear_stress_out_of_the_lower_hollow_MPa": {"r²SCAN+rVV10": 467.0, "optB86b-vdW": 529.0, "LDA": 739.0}}, "r²SCAN+rVV10_along_the_long_diagonal": {"shift_from_the_eclipsed_stacking_A": [0.0, 1.037, 2.074, 2.593, 3.111, 3.63, 4.149, 5.186], "energy_meV_per_cell": [84.34, 55.03, 0.0, 11.94, 22.89, 18.6, 10.42, 56.71], "spacing_A": [3.993, 3.696, 3.272, 3.351, 3.423, 3.378, 3.311, 3.706], "potential's_step_mV": [11.1, -36.0, -118.4, -98.6, -80.5, -90.2, -102.9, -35.0]}, "second_code": {"method": "rev-vdW-DF2 in Quantum ESPRESSO, with PseudoDojo's norm-conserving potentials at 90 Ry, on VASP's structures. ", "bridge's_energy_over_the_first_hollow_meV_per_cell": {"Quantum ESPRESSO": 23.05}, "first_hollow's_step_mV": {"VASP": -236.8, "Quantum ESPRESSO": -243.7}}, "r²SCAN+rVV10_structure_in_the_first_hollow": {"cell_A": [[3.1114, -1.7964, 0.0], [3.1114, 1.7964, 0.0], [0.0, 0.0, 24.0]], "fractional_positions": {"Te": "0.0000 0.0000 0.2957; 0.0000 0.0000 0.4438", "Mo": "0.3333 0.3333 0.3697", "S": "0.3333 0.3333 0.5801; 0.6667 0.6667 0.7044", "Sn": "0.0000 0.0000 0.6424"}}, "notes_on_the_results": {"doubts": ["In rev-vdW-DF2, rev-vdW-DF2 with spin–orbit coupling and optB86b-vdW the gap in the first hollow is under 0.15 eV, or closed (bands that overlap can show as a negative gap, or as a small positive one). So small a gap is rough, since the k-mesh and the smearing can move it by a few hundredths of an eV or more.", "In rev-vdW-DF2 with spin–orbit coupling the gap in the second hollow is under 0.15 eV, or closed (bands that overlap can show as a negative gap, or as a small positive one). So small a gap is rough, since the k-mesh and the smearing can move it by a few hundredths of an eV or more.", "No result for the RPA: It wasn't run, since a GGA's gap is too small for the RPA on this mesh."]}, "run_times": ["rev-vdW-DF2 single point in Quantum ESPRESSO, 3 runs (6 atoms): 289 to 403 s each on 16 vCPUs (AMD EPYC, Intel Xeon)."]}